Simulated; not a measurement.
{"series": "Mo(cyclo[CCHCHCHCH])(Cp)* (Cp is cyclopentadienyl, C5H5), on the clean faces of conductors", "what_changes": "the face", "about": "These values are gathered from the members' own records, and the series may have further members that aren't given here. A pair of members is compared in the methods that have both. The methods disagree on it if two put it in opposite orders, each by more than any stated margin, and it's otherwise too close to tell if one is within that margin. Signs are counted likewise. A percentage is null where the mean size is within the margin. Agreement between methods doesn't show that they're right.", "quantities": [{"quantity": "the energy of Mo(solid) + 10 CH4(g) → Mo(cyclo[CCHCHCHCH])(Cp)* + 15.5 H2(g), in eV", "methods_and_checks": ["Plane-wave PAW DFT. rev-vdW-DF2 made the structures and vibrations, from starts that learned potentials proposed, and r²SCAN+rVV10, optB88-vdW and RPBE are single points on those structures. optB88-vdW is close kin to rev-vdW-DF2, so their agreement shows little, and RPBE has no dispersion, so it binds large fragments too weakly. A star marks what is adsorbed. Each fragment is alone in its cell on a clean face, where a film that grows is crowded and rough. Energies are electronic, with no zero-point energy unless they say so. Against 9 binding energies of H, O and small molecules on Ru, Rh and Ir, derived from measurements, the mean absolute error was 0.33 eV (29% of the mean size) in rev-vdW-DF2, 0.49 (43%) in r²SCAN+rVV10, 0.33 (29%) in optB88-vdW and 0.29 (25%) in RPBE. In rev-vdW-DF2, all of them were too strong. RPBE's error is mostly that of NH₃ and two alkanes, which it binds too weakly or not at all. In rev-vdW-DF2, 7 differences between them of over 0.2 eV (0.61 on average) were 25% off, and 100% had the right sign. So rev-vdW-DF2 missed our pass mark (0.2 eV and 25%, with differences under 50% off and 85% right in sign). Trends between faces are barely tested. No measured case had a halogen, a precursor or a large ligand, or was on Mo or a compound. In all 26 whole reactions that were checked against tabulated enthalpies (of metal halides, carbonyls and RuO₄), all four methods put the way from the gaseous precursor to the film too far uphill, by a mean 1.6 to 1.9 eV a molecule (47% to 57% of the mean size). Their spread doesn't show this error, and how it's shared among the steps is unknown."], "members": [{"member": "Mo(110)", "note": "It has a ring that lies on the slab, and holds its Mo by only one carbon, so it's well on the way to splitting.", "rev-vdW-DF2": 8.36, "r²SCAN+rVV10": 9.54, "optB88-vdW": 8.43, "RPBE": 11.54}, {"member": "Mo(111)", "note": "It has a ring that lies on the slab, and holds its Mo by only one carbon, so it's well on the way to splitting.", "rev-vdW-DF2": 7.78, "r²SCAN+rVV10": 8.84, "optB88-vdW": 7.88, "RPBE": 11.12}, {"member": "Mo(321)", "note": "It has a ring that lies on the slab, and holds its Mo by only one carbon, so it's well on the way to splitting.", "rev-vdW-DF2": 7.54, "r²SCAN+rVV10": 8.6, "optB88-vdW": 7.69, "RPBE": 10.81}, {"member": "Mo₃Si(110)", "rev-vdW-DF2": 9.73, "r²SCAN+rVV10": 11.13, "optB88-vdW": 9.72, "RPBE": 12.63}, {"member": "Mo₅Si₃(110)", "rev-vdW-DF2": 9.66, "r²SCAN+rVV10": 11.01, "optB88-vdW": 9.62, "RPBE": 12.39}, {"member": "hexagonal MoSi₂(10-11)", "rev-vdW-DF2": 9.8, "r²SCAN+rVV10": 11.02, "optB88-vdW": 9.79, "RPBE": 12.47}, {"member": "tetragonal MoSi₂(110)", "note": "It has a ring that lies on the slab, and holds its Mo by only one carbon, so it's well on the way to splitting.", "rev-vdW-DF2": 9.76, "r²SCAN+rVV10": 11.19, "optB88-vdW": 9.82, "RPBE": 12.83}, {"member": "tetragonal MoSi₂(112)", "note": "It has a ring that lies on the slab, and holds its Mo by only one carbon, so it's well on the way to splitting. In DFT 1 of its 5 starts didn't stay whole, and the lowest of those became Mo(cyclo[CCHCHCHCH])* + (Cp)*, so this minimum may be a high and short-lived one, whose energy is no guide to how strongly the face binds it.", "rev-vdW-DF2": 9.75, "r²SCAN+rVV10": 11.04, "optB88-vdW": 9.78, "RPBE": 12.56}, {"member": "β-Mo₂N(001)", "note": "It has a ring that lies on the slab, and holds its Mo by only one carbon, so it's well on the way to splitting.", "rev-vdW-DF2": 8.86, "r²SCAN+rVV10": 9.96, "optB88-vdW": 8.88, "RPBE": 12.57}], "agreement": {"margin": 0.05, "all methods but RPBE": {"on_each_member's_sign": {"agree": 9, "disagree": 0}, "on_each_pair's_order": {"agree": 28, "disagree": 2, "too_close_to_tell": 6}}, "all methods": {"on_each_member's_sign": {"agree": 9, "disagree": 0}, "on_each_pair's_order": {"agree": 25, "disagree": 4, "too_close_to_tell": 7}}, "r²SCAN+rVV10 against rev-vdW-DF2": {"on_each_member's_sign": {"agree": 9, "disagree": 0}, "on_each_pair's_order": {"agree": 28, "disagree": 1, "too_close_to_tell": 7}, "mean_difference": 1.23, "mean_absolute_difference_as_percent_of_the_mean_size": 13.7, "mean_absolute_difference_in_changes_between_members_as_percent_of_their_mean_size": 16.7}, "optB88-vdW against rev-vdW-DF2": {"on_each_member's_sign": {"agree": 9, "disagree": 0}, "on_each_pair's_order": {"agree": 31, "disagree": 0, "too_close_to_tell": 5}, "mean_difference": 0.0411, "mean_absolute_difference_as_percent_of_the_mean_size": 0.6, "mean_absolute_difference_in_changes_between_members_as_percent_of_their_mean_size": 6.9}, "RPBE against rev-vdW-DF2": {"on_each_member's_sign": {"agree": 9, "disagree": 0}, "on_each_pair's_order": {"agree": 27, "disagree": 3, "too_close_to_tell": 6}, "mean_difference": 3.08, "mean_absolute_difference_as_percent_of_the_mean_size": 34.1, "mean_absolute_difference_in_changes_between_members_as_percent_of_their_mean_size": 38.6}}}]}